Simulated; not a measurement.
{"series": "the Si vacancy in a stack of SiO₂ on strained Si₀.₇₅Ge₀.₂₅(110), by its depth at interface 2, strained Si₀.₇₅Ge₀.₂₅(110) under SiO₂", "what_changes": "its depth, and with it the local bonds and strain, and the potential of any built-in field, which in a glass is an accident of this small cell", "about": "These values are gathered from the members' own records, and the series may have further members that aren't given here. A pair of members is compared in the methods that have both. The methods disagree on it if two put it in opposite orders, each by more than any stated margin, and it's otherwise too close to tell if one is within that margin. Signs are counted likewise. A percentage is null where the mean size is within the margin. Agreement between methods doesn't show that they're right.", "quantities": [{"quantity": "the level +2/+1, in eV over the valence edge of Si₀.₇₅Ge₀.₂₅"}, {"quantity": "the level +1/0, in eV over the valence edge of Si₀.₇₅Ge₀.₂₅"}, {"quantity": "the level 0/−1, in eV over the valence edge of Si₀.₇₅Ge₀.₂₅"}, {"quantity": "the level −1/−2, in eV over the valence edge of Si₀.₇₅Ge₀.₂₅"}, {"quantity": "the formation energy of charge +2, in eV, with atoms exchanged with their elements and the Fermi level at the valence edge of Si₀.₇₅Ge₀.₂₅"}, {"quantity": "the formation energy of charge +1, in eV, with atoms exchanged with their elements and the Fermi level at the valence edge of Si₀.₇₅Ge₀.₂₅"}, {"quantity": "the formation energy of charge 0, in eV, with atoms exchanged with their elements", "methods_and_checks": ["Plane-wave PAW DFT, with waves that fade out about a cutoff of 510 eV and end at 561, the one k-point (¼, ¼, ¼) and 0.01 eV of Gaussian smearing. The meta-GGA r²SCAN and the screened hybrid HSE06 each relaxed all the atoms, at a fixed lattice. Each cell is a periodic stack of 200 to 350 atoms or so, and a charge's images are corrected for in a model of layered dielectrics. Each charge has the lowest form that a search found near that site with the charge kept at the defect. Where a level lies outside the stack's gap, one of its charges is only metastable, and may lie several eV over a form that gives its carrier to the bands. A layer's band edges are calculated apart, in the same functional on a k-mesh, and lined up by the potential at its inner atoms. They are the bulk material's, and lack a thin layer's confinement, though a monolayer's are those of the lone sheet. A crystal's have r²SCAN's shift from spin–orbit coupling, which nothing else has, and a glass's lie in the tails of its bands. Against 10 measured levels of dangling bonds at Si and SiC under SiO₂, HSE06 was 0.58 eV off on average (28% of the gap). That failed our check, as it did no better between like cases than predicting no change. On Si its +1/0 levels were on average 0.31 eV too low (28%), and its 0/−1 levels 0.13 eV too high (12%). On SiC those of a C adatom over a second-layer C, which may not be the measured centre, were 2.01 eV too high (62%). Against 46 measured levels of main-group defects in bulk crystals, placed in the middle of such stacks' channels, HSE06 gave a value for 43, and was 0.13 eV off on average (7% of the gap). That missed our marks, but beat predicting no change between like cases. Against 24 measured levels of transition metals placed likewise, HSE06 was 0.18 eV off on average (13% of the gap). That passed our check. Against 9 measured levels in insulators, which are less surely assigned, HSE06 gave a value for 7, and was 0.54 eV off on average (8% of the insulator's calculated gap), mostly too low. That missed our marks, but beat predicting no change between like cases. Against 36 measured valence offsets at insulators, HSE06 was 0.73 eV off on average (36% of their size), mostly too low. That missed our marks, but beat predicting no change between like cases. HSE06's isotropic hyperfine couplings were a median of 22% from 9 measured ones. That missed our marks, but beat predicting no change between like cases."], "members": [{"member": "0.8 Å into the Si₀.₇₅Ge₀.₂₅ from interface 2, strained Si₀.₇₅Ge₀.₂₅(110) under SiO₂ (at Si11, which was bonded to three Si and one O)", "note": "In HSE06 these atoms have left their sites in the clean stack, by up to 1.6 Å: in charge +2, +1, 0 and −1, Si6. The energies and levels of such a charge include that rearrangement. In HSE06's charge +2 and +1 the defect's rebonding has left Si5 short of a bond, about 4 Å away and 0.7 Å into the Si₀.₇₅Ge₀.₂₅ from interface 2, strained Si₀.₇₅Ge₀.₂₅(110) under SiO₂. A carrier on such an atom counts as staying at the defect, but the place given and the model of the images don't follow it there. A cell of twice the area moves HSE06's energy of charge +2 by +0.20 eV, 0 by -0.16 eV and −2 by -0.17 eV, so the values aren't converged to better than that.", "HSE06": 2.29, "HISS": 2.66, "r²SCAN": 2.22}, {"member": "2.6 Å into the Si₀.₇₅Ge₀.₂₅ from interface 2, strained Si₀.₇₅Ge₀.₂₅(110) under SiO₂ (at Si22, which was bonded to two Ge and two Si)", "note": "In HSE06 these atoms have left their sites in the clean stack, by up to 2.2 Å: in charge 0, O188. The energies and levels of such a charge include that rearrangement.", "HSE06": 3.48, "HISS": 3.98, "r²SCAN": 3.36}, {"member": "4.5 Å into the Si₀.₇₅Ge₀.₂₅ from interface 2, strained Si₀.₇₅Ge₀.₂₅(110) under SiO₂ (at Si32, which was bonded to three Si and one Ge)", "note": "In r²SCAN charge −2 lies 0.39 eV lower, by its relaxation alone, once the defect has moved to a site nearby, which isn't counted here. In charge +1 the atoms ended in different forms in HSE06 and r²SCAN, so part of their difference is one of structure.", "HSE06": 3.61, "HISS": 3.96, "r²SCAN": 3.44}, {"member": "6.5 Å into the Si₀.₇₅Ge₀.₂₅ from interface 2, strained Si₀.₇₅Ge₀.₂₅(110) under SiO₂ (at Si42, which was bonded to two Ge and two Si)", "note": "In r²SCAN charge −2 lies 0.16 eV lower, by its relaxation alone, once the defect has moved to a site nearby, which isn't counted here. In HSE06's charge −3 a neighbouring Ge has moved into the vacant site and left its own, which makes another defect. So a level between such a charge and another joins two different defects. ", "HSE06": 3.31, "HISS": 3.91, "r²SCAN": 3.22}, {"member": "8.5 Å into the Si₀.₇₅Ge₀.₂₅ from interface 2, strained Si₀.₇₅Ge₀.₂₅(110) under SiO₂ (at Si60, which was bonded to three Si and one Ge)", "note": "In r²SCAN charge +2 lies 0.25 eV lower, by its relaxation alone, once the defect has moved to a site nearby, which isn't counted here. In r²SCAN charge +1 lies 0.17 eV lower, by its relaxation alone, once the defect has moved to a site nearby, which isn't counted here. In r²SCAN charge 0 lies 0.13 eV lower, by its relaxation alone, once the defect has moved to a site nearby, which isn't counted here. In r²SCAN charge −2 lies 0.19 eV lower, by its relaxation alone, once the defect has moved to a site nearby, which isn't counted here. In r²SCAN charge −3 lies 0.21 eV lower, by its relaxation alone, once the defect has moved to a site nearby, which isn't counted here.", "HSE06": 3.62, "HISS": 4.21, "r²SCAN": 3.52}], "agreement": {"margin": 0.05, "all methods": {"on_each_member's_sign": {"agree": 5, "disagree": 0}, "on_each_pair's_order": {"agree": 7, "disagree": 0, "too_close_to_tell": 3}}, "HISS against HSE06": {"on_each_member's_sign": {"agree": 5, "disagree": 0}, "on_each_pair's_order": {"agree": 7, "disagree": 0, "too_close_to_tell": 3}, "mean_difference": 0.482, "mean_absolute_difference_as_percent_of_the_mean_size": 14.8, "mean_absolute_difference_in_changes_between_members_as_percent_of_their_mean_size": 24.3}, "r²SCAN against HSE06": {"on_each_member's_sign": {"agree": 5, "disagree": 0}, "on_each_pair's_order": {"agree": 9, "disagree": 0, "too_close_to_tell": 1}, "mean_difference": -0.11, "mean_absolute_difference_as_percent_of_the_mean_size": 3.4, "mean_absolute_difference_in_changes_between_members_as_percent_of_their_mean_size": 7.8}}}, {"quantity": "the formation energy of charge −1, in eV, with atoms exchanged with their elements and the Fermi level at the valence edge of Si₀.₇₅Ge₀.₂₅"}, {"quantity": "the formation energy of charge −2, in eV, with atoms exchanged with their elements and the Fermi level at the valence edge of Si₀.₇₅Ge₀.₂₅"}]}